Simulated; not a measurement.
{"property": "core-level binding energies and their shifts (XPS)", "surface": "bare cubic TaN(100), distorted", "species": "EtSH (ethanethiol), adsorbed whole. Its S is bonded to 1 Ta of the surface.", "series": ["Core levels after adsorption of H2S and the thiols, RSH, on bare cubic TaN(100), distorted, changing the group R", "Core levels after adsorption of ethyl compounds, EtX, on bare cubic TaN(100), distorted, changing the head group X", "Core levels after adsorption of EtSH on the bare (100) faces of cubic nitrides and carbides, changing the compound"], "slab": "The slab was cut from the bulk crystal, with 3 atomic layers. The lowest is held at the bulk's places. The best arrangements from annealing with the learned potential PET-MAD-S were at most 0.01 eV lower in DFT. Here its cell has 48 Ta, 48 N, 2 C, S and 6 H in all, on 1.54 nm², which makes 0.65 of the added species per nm². Real cubic TaN has vacancies. This perfect, thin slab distorts, which lifts one top N in four and lowers the energy by about 0.17 eV for each top Ta. That pattern is this cell's, not a measured one, and an adsorbate can change it. The clean face is metastable, as a rearranged form of a slab of 64 atoms lies about 0.9 eV lower in r²SCAN+rVV10.", "definition": "A binding energy is the energy that takes one electron out of that atom's core shell, with the other electrons relaxed and the nuclei held, as in the main line of an X-ray photoelectron spectrum (XPS). It counts from the Fermi level. For a shift from a gas, the clean face's work function is added. A shift is this line less the other, so that a positive one is a higher binding energy. Its initial-state part is the change in the depth of the shell's Kohn–Sham level without a hole, and its final-state part is the rest, which is negative where the hole is better screened. Satellites, multiplets and vibrations are left out.", "method": "Plane-wave PAW DFT in VASP 6.6.1, in r²SCAN, RPBE and PBEsol, all on that one structure, with a cutoff of 450 eV, real-space projectors, Gaussian smearing of 0.15 eV, a Γ-centred 3×3 mesh, and the Coulomb kernel cut off across the vacuum. The PAW files are Ta_pv, N_GW, C, S_GW and H. Each energy is the difference of two self-consistent total energies, with and without the hole (ΔSCF). The hole is spherical and has no spin, and the rest of the core is frozen. The runs have no spin. The electron goes to the Fermi level. Our own classical correction, for a charge and its mirror image with the calculated dipole, takes out the repulsion of the hole's periodic images. Charges are Bader's, from critic2, and count the hole's own. They're only a rough guide to a shift, since a hole makes its atom's basin swell, and the border between two atoms of one element moves easily. So a species' gain of Bader electrons overstates what the hole draws from the slab, most of all where its atom is bonded to the surface. A bond here is a distance within about 0.4 Å of the sum of two covalent radii.", "scale": "The calculation gives only differences, so each functional is made to match one measured line of each element, which no shift depends on: S 2p3/2 at 170.2 eV in H2S gas (as given by Jolly, 1980); C 1s at 290.84 eV in CH4 gas (as given by Wang and Chong, 2025); Ta 4f7/2 at 21.6 eV from the Fermi level in tantalum (as given by the X-Ray Data Booklet); N 1s at 405.52 eV in NH3 gas (as given by Jana and Herbert, 2023).", "known_errors": "Our lab check was on faces of metals, clean and with atoms or small molecules. r²SCAN missed 19 measured shifts of the substrate's own top atoms by 0.07 eV on average, or 20% of their mean size (RPBE by 0.06 eV and PBEsol by 0.06 eV), and by 0.1 at most, and had the right sign in 15 of the 15 of 0.2 eV or more. It missed 34 binding energies by 0.20 eV on average, or 0.05% (RPBE by 0.26 eV and PBEsol by 0.27 eV), and by 0.7 at most. In a change of those from one species or surface to another it missed by 0.29 eV, or 23% of the changes' mean size. That met our own marks. It had no case like this one, with such a species on this sort of substrate, so these values' errors may be larger. The scale of Ta is set in a metallic crystal, and carries over to other materials less well. On such scales r²SCAN's binding energies of gases were off from measurements by -0.1 to +0.1 eV for Sn, -1.2 to -0.3 eV for Ti, -1.1 to -0.3 eV for Cr, +0.3 to +0.4 eV for Fe and +0.2 to +0.9 eV for Co (at most 0.3%), and no other element was tested. A distance between such a line and another element's has that error too, and shifts between like compounds should be surer. On the molecules by which we chose the PAW files, r²SCAN's shifts differed on average from those of all-electron PySCF, whose whole core relaxes, by 0.29 eV for S (6%; 6 molecules; 0.05 eV in the final-state part alone), 0.05 eV for C (1%; 10 molecules; 0.03 eV in the final-state part alone), 0.19 eV for Ta (6%; 3 molecules; 0.07 eV in the final-state part alone) and 0.04 eV for N (1%; 8 molecules; 0.02 eV in the final-state part alone). In tests on Al, Cu or Ru, a line moved by 0.02 eV on average and 0.07 at most with the holes twice as far apart, at the same coverage (6 holes, in PBEsol); by 0.01 eV on average and 0.02 at most with a finer k-mesh (6 holes, in PBEsol); by 0.04 eV on average and 0.14 at most with a cutoff of 600 eV and exact projectors (6 holes, in r²SCAN). At the top of a tall species the holes' distance moved one by 0.11 eV. No thicker slab of a metal was tested. No shift of a surface species from a free molecule was checked against measurements, and such a one also has the error of the face's vacuum level. The lines are for this coverage, and include the field of the species in the other cells. In three PBEsol tests outside metals, a quarter of the coverage moved a line by 0.14 to 0.37 eV, or 14 to 27% of the species' change to the vacuum level. A line also depends on its structure: bonds 0.02 Å shorter moved one molecule's Hf 4f by 0.22 eV.", "substrate": {"about": "Its own lines are of a hole in a supercell of 128 atoms of the bulk crystal, at the slab's calculated lattice. The scales' crystals have lattices of their own, so even a pure metal's line can differ a little from the one that sets its scale.", "doubt": "Ta's levels in the clean slab's middle lie 0.8 eV higher than the bulk's, from the Fermi level in r²SCAN. So the slab is probably too thin, or too distorted, and its lines and shifts may be off by as much.", "binding_energy_eV": {"Ta 4f7/2": {"r²SCAN": 24.02, "RPBE": 23.92, "PBEsol": 23.89}, "N 1s": {"r²SCAN": 398.42, "RPBE": 398.45, "PBEsol": 398.64}}, "clean_face's_work_function_eV": {"r²SCAN": 3.28, "RPBE": 3.18, "PBEsol": 3.49}, "work_function_with_the_species_in_r²SCAN_eV": 2.83}, "lines": [{"line": "S 2p3/2", "atom": "S1", "which_is": "S in EtSH, bonded to H and C, and to Ta of the surface", "atoms_like_it_with_itself": 1, "bond_lengths_ang": {"H": [1.36], "C": [1.83], "surface Ta": [2.62]}, "height_over_the_clean_face's_outermost_heavy_atom_ang": 2.0, "binding_energy_eV": {"r²SCAN": 164.25, "RPBE": 164.19, "PBEsol": 164.18}, "shifts": [{"from": "free EtSH's S bonded to H and C", "eV": {"r²SCAN": -1.64, "RPBE": -1.79, "PBEsol": -1.54}, "initial-state_part_in_r²SCAN_eV": 1.62, "final-state_part_in_r²SCAN_eV": -3.26}], "in_r²SCAN": {"bader_charge_without_and_with_the_hole_e": [-0.07, -0.23], "species'_gain_of_bader_electrons_with_the_hole": 0.86, "correction_for_the_hole's_images_already_included_eV": 0.0}}, {"line": "C 1s", "atom": "C2", "which_is": "C in EtSH, bonded to 2 H, C and S", "atoms_like_it_with_itself": 1, "bond_lengths_ang": {"H": [1.09, 1.09], "C": [1.51], "S": [1.83]}, "height_over_the_clean_face's_outermost_heavy_atom_ang": 2.7, "binding_energy_eV": {"r²SCAN": 286.31, "RPBE": 286.19, "PBEsol": 286.17}, "shifts": [{"from": "free EtSH's C bonded to 2 H, C and S", "eV": {"r²SCAN": -1.95, "RPBE": -2.1, "PBEsol": -1.93}, "initial-state_part_in_r²SCAN_eV": 0.82, "final-state_part_in_r²SCAN_eV": -2.77}], "in_r²SCAN": {"bader_charge_without_and_with_the_hole_e": [-0.07, -1.08], "species'_gain_of_bader_electrons_with_the_hole": 0.74, "correction_for_the_hole's_images_already_included_eV": -0.01}}, {"line": "C 1s", "atom": "C3", "which_is": "C in EtSH, bonded to 3 H and C", "atoms_like_it_with_itself": 1, "bond_lengths_ang": {"H": [1.09, 1.09, 1.09], "C": [1.51]}, "height_over_the_clean_face's_outermost_heavy_atom_ang": 4.1, "doubt": "The hole draws much of an electron from the slab, although it lies over 4 Å above the surface. That state may be weak in a spectrum, whose main line would then lie higher.", "binding_energy_eV": {"r²SCAN": 286.7, "RPBE": 286.51, "PBEsol": 286.47}, "shifts": [{"from": "free EtSH's C bonded to 3 H and C", "eV": {"r²SCAN": -0.93, "RPBE": -1.16, "PBEsol": -0.96}, "initial-state_part_in_r²SCAN_eV": 0.78, "final-state_part_in_r²SCAN_eV": -1.71}], "in_r²SCAN": {"bader_charge_without_and_with_the_hole_e": [0.06, -1.17], "species'_gain_of_bader_electrons_with_the_hole": 0.72, "correction_for_the_hole's_images_already_included_eV": -0.03}}, {"line": "Ta 4f7/2", "atom": "Ta4", "which_is": "surface Ta bonded to 5 N, and to S of the species", "atoms_like_it_with_itself": 1, "bond_lengths_ang": {"N": [2.19, 2.22, 2.22, 2.26, 2.28], "species S": [2.62]}, "height_over_the_clean_face's_outermost_heavy_atom_ang": -0.6, "binding_energy_eV": {"r²SCAN": 23.89, "RPBE": 23.75, "PBEsol": 23.72}, "shifts": [{"from": "the substrate's own line", "eV": {"r²SCAN": -0.13, "RPBE": -0.16, "PBEsol": -0.17}, "initial-state_part_in_r²SCAN_eV": -0.23, "final-state_part_in_r²SCAN_eV": 0.1}], "in_r²SCAN": {"bader_charge_without_and_with_the_hole_e": [1.83, 1.33], "correction_for_the_hole's_images_already_included_eV": 0.0}}], "agreement_of_the_functionals": {"shifts_whose_sign_they_agree_on": 4, "shifts_whose_sign_they_disagree_on": 0, "their_mean_span": "0.17 eV, or 15% of the shifts' mean size"}, "clean_face's_top_atoms'_binding_energies_in_r²SCAN_eV": ["Ta bonded to 5 N, 0.7 Å deep: 23.85"], "structure": {"about": "In Å, with z along the outward normal. The atoms with lines are numbered, and the rest of the species and the slab's nearest atoms follow.", "cell_ang": [[12.409, 0.0, 0.0], [0.0, 12.409, 0.0], [0.0, 0.0, 20.0]], "atoms": ["S1 0.00 0.00 0.00", "C2 0.06 -1.68 0.71", "C3 0.59 -1.69 2.13", "Ta4 -0.26 -0.23 -2.60", "H 0.58 -2.71 2.52", "H 1.61 -1.32 2.18", "H -0.03 -1.07 2.79", "H 0.68 -2.29 0.04", "H -0.97 -2.04 0.64", "H 1.34 0.23 0.03", "N -1.71 -1.80 -2.12", "N -0.20 -0.43 -4.80", "N -1.80 1.35 -2.34", "N 1.35 1.36 -2.50", "N 1.40 -1.79 -2.52", "Ta -1.59 1.33 -4.65", "Ta -3.19 -0.33 -2.63", "Ta 1.14 1.30 -4.69", "Ta -1.86 -1.77 -4.60", "Ta -0.30 -3.32 -2.66", "Ta 1.55 -1.76 -4.70", "Ta 3.05 -0.15 -2.64", "Ta -0.32 2.99 -2.64"]}, "run_times": ["the ground state of a slab in VASP, in PBEsol and then RPBE and then r²SCAN (105 atoms): 2,932 s on 16 vCPUs (AMD EPYC).", "a core hole of a slab in VASP, in PBEsol and then RPBE and then r²SCAN, 4 runs (105 atoms): 2,202 to 3,989 s each on 16 vCPUs (AMD EPYC, Intel Xeon)."]}